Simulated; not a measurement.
{"formula": "BaYAuSe3", "space_group": "Cmcm", "property": "Seebeck coefficient against doping and temperature", "of": {"carriers": "holes"}, "method": {"name": "Boltzmann equation at a constant relaxation time, on HSE06's bands with spin–orbit coupling, as our own script fitted them to its levels and r²SCAN's", "program": "The DFT code and BoltzTraP2 26.3.1", "known_error": "In our only tests with gaps over 1 eV in r²SCAN, on three oxides and TiCoSb, whose gaps reach 2.2 eV, it fell short of all 14 measured coefficients, typically by a third. Our checks add no k-points between the lines that a note describes, so a value can occasionally be off by several times what they show, above all where many bands cross near an edge, as in a supercell."}, "notes": ["Each mass is that of one parabolic band with as many holes and the same conductivity or Seebeck coefficient.", "The values without an axis are for grains of all orientations side by side.", "While one sign of carrier conducts, the coefficient depends on how the relaxation time changes with energy, and not on its length. The second set of values has scattering in proportion to the density of states, which in doped crystals missed measurements by more, nearly always falling short, and sometimes had the wrong sign.", "Doping only moves the Fermi level in the static crystal's bands, which is crude at 10²¹ per cm³. Phonon drag and polarons are left out, and whether the crystal can be so doped or so heated isn't calculated.", "The remaining notes are on the crystal's structure and ground state.", "The gap in r²SCAN+rVV10 is typically 20 to 30% too narrow, by our tests."], "structure": {"cell": {"a": 4.213, "b": 14.101, "c": 10.664}, "sites": [["Ba", "4c", 0, 0.2481, 0.25], ["Y", "4a", 0, 0, 0], ["Au", "4c", 0, 0.5368, 0.25], ["Se", "4c", 0, 0.9213, 0.25], ["Se", "8f", 0, 0.3615, 0.5485]], "relaxed_in": "r²SCAN+rVV10", "starting_structure": "a calculated one from the Alexandria database"}, "values": {"net_doping_per_cm3": [1e+18, 1e+19, 1e+20, 1e+21], "seebeck_coefficient_microvolt_per_K": {"300 K": [410, 221, 86, 37], "600 K": [530, 336, 170, 70], "900 K": [611, 415, 234, 98]}, "seebeck_coefficient_with_scattering_by_density_of_states_microvolt_per_K": {"300 K": [346, 158, 31, 13], "600 K": [444, 250, 82, 20], "900 K": [511, 314, 134, 29]}, "seebeck_coefficient_by_axis_microvolt_per_K": {"a": {"300 K": [405, 215, 76, 38], "600 K": [515, 321, 154, 70], "900 K": [595, 399, 219, 97]}, "b": {"300 K": [416, 227, 90, 21], "600 K": [528, 334, 161, 53], "900 K": [598, 402, 217, 91]}, "c": {"300 K": [420, 233, 105, 41], "600 K": [560, 366, 202, 75], "900 K": [643, 446, 261, 101]}}, "conductivity_over_relaxation_time_1e18_per_ohm_m_s": {"300 K": [0.055, 0.52, 4.0, 27], "600 K": [0.042, 0.41, 3.6, 25], "900 K": [0.035, 0.34, 3.2, 24]}, "conductivity_over_relaxation_time_by_axis_1e18_per_ohm_m_s": {"a": {"300 K": [0.1, 0.96, 6.8, 36], "600 K": [0.072, 0.7, 5.7, 35], "900 K": [0.055, 0.54, 4.8, 32]}, "b": {"300 K": [0.024, 0.23, 1.9, 9.0], "600 K": [0.019, 0.19, 1.7, 8.7], "900 K": [0.015, 0.15, 1.4, 8.4]}, "c": {"300 K": [0.039, 0.38, 3.3, 35], "600 K": [0.035, 0.35, 3.4, 33], "900 K": [0.034, 0.34, 3.3, 30]}}, "undoped_seebeck_coefficient_microvolt_per_K": {"900 K": -19}, "undoped_seebeck_coefficient_with_scattering_by_density_of_states_microvolt_per_K": {"900 K": 234}, "undoped_seebeck_coefficient_by_axis_microvolt_per_K": {"a": {"900 K": -154}, "b": {"900 K": -201}, "c": {"900 K": 441}}, "undoped_conductivity_over_relaxation_time_1e18_per_ohm_m_s": {"900 K": 4.1e-05}, "undoped_conductivity_over_relaxation_time_by_axis_1e18_per_ohm_m_s": {"a": {"900 K": 7.3e-05}, "b": {"900 K": 2.1e-05}, "c": {"900 K": 3e-05}}, "undoped_carriers_of_each_sign_per_cm3": {"900 K": 590000000000000.0}, "fermi_level_below_the_valence_band_top_eV": {"300 K": [-0.06, 0.01, 0.12, 0.35], "600 K": [-0.19, -0.06, 0.09, 0.34], "900 K": [-0.34, -0.16, 0.03, 0.32]}, "conductivity_mass_in_electron_masses": {"300 K": [0.52, 0.54, 0.7, 1.1], "600 K": [0.67, 0.68, 0.78, 1.1], "900 K": [0.81, 0.82, 0.88, 1.2]}, "seebeck_mass_in_electron_masses": {"300 K": [0.52, 0.53, 0.65, 1.2], "600 K": [0.66, 0.68, 0.79, 1.2], "900 K": [0.83, 0.84, 0.92, 1.2]}, "highest_power_factor_over_relaxation_time_1e10_W_per_m_K2_s": {"300 K": 4.8, "600 K": 14, "900 K": 25}, "doping_at_that_power_factor_per_cm3": {"300 K": 6e+20, "600 K": 5e+20, "900 K": 6e+20}, "seebeck_coefficient_at_that_power_factor_microvolt_per_K": {"300 K": 53, "600 K": 96, "900 K": 129}, "with_a_coefficient_of_at_least_100_microvolt_per_K": {"highest_power_factor_over_relaxation_time_1e10_W_per_m_K2_s": {"300 K": 3.1, "600 K": 14}, "doping_at_that_power_factor_per_cm3": {"300 K": 4e+19, "600 K": 5e+20}, "seebeck_coefficient_at_that_power_factor_microvolt_per_K": {"300 K": 127, "600 K": 101}}, "gap_of_these_bands_eV": 1.87}, "ground_state": {"method": "r²SCAN+rVV10", "program": "dft", "energy_above_hull_meV_per_atom": 16, "magnetic_order": "none"}, "notes_on_the_results": {"notes": ["The bands are r²SCAN's, corrected by a fit to HSE06's own levels at 36 k-points. Near the edges the fit misses a point that is left out of it by about 3 meV, on average.", "The bands have a gap of 1.87 eV, against a gap of 1.48 eV in r²SCAN with spin–orbit coupling.", "Within 0.3 eV of their top, the valence bands have maxima at Γ (one valley) and at Γ (one valley, 0.19 eV lower).", "The sums count the calculated bands' states within 1.2 eV of the band edges, with BoltzTraP2's limit on the Fermi function's argument (fd._FD_XMAX) set to 60. For the second set, our script finds the mean squared velocity at each energy in bins of 0.005 meV, on up to eight randomly shifted k-meshes.", "BoltzTraP2 interpolated the bands from 390 k-points that symmetry leaves distinct, and misses further points near the edges by about 1 meV. The crystal's lattice planes lie up to 10.7 Å apart, so each k-point near a band edge was put on a line of 12 across the zone, at right angles to those planes. As a check, the sums were repeated with lines of half as many, and with a Fourier series that is smoother from one line to the next, each time with other random shifts. That changes the given tables of Seebeck coefficients and conductivities by 5% or less, with a coefficient's size taken as at least 86 μV/K and at most 500.", "The undoped values hang on the gap, and the coefficient above all on the assumption that electrons and holes have the same relaxation time. At 900 K the two sets disagree even in its sign, so the bands alone don't settle it. At 900 K they hold only for a perfect crystal, since a real one's defects can outnumber so few carriers. At 300 and 600 K so few carriers cross the gap that they aren't given.", "The highest power factor is sought among the dopings of 10¹⁷ to 10²¹ per cm³ that give the coefficient the carriers' own sign, and leave the Fermi level within 0.5 eV of the gap. At 300 and 600 K its coefficient is under 100 μV/K in size, so the carriers' own conduction of heat would leave a poor thermoelectric."]}, "run_times": {"this_property": ["r²SCAN single point, 2 runs (12 atoms): 13 s (48 k-points) and 21 s (144 k-points) on 4 vCPUs (AMD EPYC).", "r²SCAN single point with band energies, 2 runs (12 atoms, 48 k-points): 18 s (bands at 16 k-points) and 26 s (bands at 52 k-points) on 4 vCPUs (AMD EPYC).", "r²SCAN+SOC single point with band energies, 5 runs (12 atoms, 48 k-points): from 13 s (bands at 6 k-points) to 58 s (bands at 85 k-points) on 16 vCPUs, summing to 2.7 min.", "Gaussian-process model of a hybrid's correction to the bands, 3 runs: 1 s each on 4 vCPUs (Intel Xeon), summing to 3 s.", "HSE06+SOC single point with band energies, 3 runs (12 atoms, 12 k-points, light settings): from 63 s to 97 s (both of those: bands at 9 k-points) on 32 vCPUs, summing to 4.2 min.", "r²SCAN+SOC single point with band energies, 3 runs (12 atoms, 48 k-points): from 1.8 min (bands at 66 k-points) to 2.2 min (bands at 67 k-points) on 16 vCPUs (Intel Xeon), summing to 5.9 min.", "BoltzTraP2, band interpolation and Boltzmann transport, 3 runs (12 atoms, 10 bands): from 13 s (390 irreducible k-points) to 18 s (311 irreducible k-points) on 4 vCPUs (Intel Xeon), summing to 49 s.", "BoltzTraP2, band interpolation and search for valleys (12 atoms, 10 bands, 196 irreducible k-points): 4 s on 4 vCPUs (Intel Xeon).", "Together these used 4.7 vCPU-hours."]}}